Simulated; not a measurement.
{"formula": "Mg2Pd9Bi", "space_group": "P4/mmm", "property": "orbital make-up of the electronic states", "method": {"name": "r²SCAN, with Löwdin's projections of the states", "program": "our DFT code", "known_error": "In our tests on 61 crystals, our DFT code and VASP agreed within 0.05 eV on a centre and 1 point on a share nine times in ten, but another choice of orbitals often changes a share by 10 to 60% of itself, and typically moves a centre by 0.1 eV, or by 0.3 for an early metal's d and 0.7 for a metal's p."}, "notes": ["Our DFT code projects the states on free atoms' orbitals, made orthogonal by Löwdin's method, and our own script averages over energy, so counts and shares are approximate.", "A shell's centre is the mean energy of the middle 80% of its filled states, over all its element's atoms, and its marks are the means around their 10% and 90% points. Its count includes its share of the bonds, so a formally empty shell has one too.", "Energies are from the Fermi level, and states are counted down to −12 eV, or −17 for Bi 6s and Bi 6p. A shell may have gaps between its marks, so its centre is a mean and needn't be a level. Weight in a distant band can pull a mark far out, and the centre too.", "Densities of states are of both spins, and are converged to about 5%, except beside narrow peaks and in dips. Those at the Fermi level are averaged over about 0.1 eV, so beside a steep edge they take in its tail.", "The rest of the states lies in shells that aren't named, such as most elements' outer s, or in no orbital, as between the atoms. Most metals' empty p shells aren't projected on, so their neighbours' counts and shares take in part of that weight.", "These states are calculated without spin–orbit coupling, which would split Bi 6p."], "structure": {"cell": {"a": 3.993, "c": 11.938}, "sites": [["Mg", "2g", 0, 0, 0.3403], ["Pd", "1c", 0.5, 0.5, 0], ["Pd", "2e", 0, 0.5, 0.5], ["Pd", "2h", 0.5, 0.5, 0.3379], ["Pd", "4i", 0, 0.5, 0.1764], ["Bi", "1a", 0, 0, 0]], "relaxed_in": "r²SCAN", "starting_structure": "a calculated one from the Alexandria database"}, "values": {"filled_shells": {"Pd 4d": {"electrons_per_atom": 9.4, "centre_eV": -2.54, "lower_mark_eV": -4.3, "upper_mark_eV": -0.8}, "Bi 6s": {"electrons_per_atom": 1.8, "centre_eV": -11.0, "lower_mark_eV": -12.6, "upper_mark_eV": -1.7}, "Bi 6p": {"electrons_per_atom": 2.9, "centre_eV": -4.54, "lower_mark_eV": -6.1, "upper_mark_eV": -1.3}}, "states_at_the_fermi_level_per_eV_per_atom": 0.81, "mean_states_per_eV_per_atom_in_ranges_from_the_fermi_level": {"−1.5 to 0 eV": 1.31, "−0.3 to 0 eV": 1.04, "0 to 0.3 eV": 0.48, "0 to 1.5 eV": 0.32}, "shares_at_the_fermi_level_percent": {"Pd 4d": 82, "Bi 6p": 3, "the rest": 15}, "states_at_the_fermi_level_per_eV_per_atom_of_its_element": {"Pd 4d": 0.88, "Bi 6s": 0.037, "Bi 6p": 0.27}}, "ground_state": {"method": "r²SCAN", "program": "our DFT code", "energy_above_hull_meV_per_atom": 11, "magnetic_order": "none"}, "notes_on_the_results": {"notes": ["Within 1.5 eV of the Fermi level the density of states, per eV and atom and averaged over about 0.1 eV, is highest (2.44) at the lower end of that range. Within 1.5 eV of the Fermi level it is lowest (0.23) at +0.35 eV."]}, "run_times": {"this_property": ["Our DFT code, r²SCAN single point with density of states (12 atoms, 243 k-points, 1,734-point k-mesh for the density of states): 21 s on 16 vCPUs (AMD EPYC)."]}}